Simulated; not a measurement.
{"formula": "ScPd3Al2", "space_group": "P4/mmm", "property": "orbital make-up of the electronic states", "method": {"name": "r²SCAN, with Löwdin's projections of the states", "program": "our DFT code", "known_error": "In our tests on 61 crystals, our DFT code and VASP agreed within 0.05 eV on a centre and 1 point on a share nine times in ten, but another choice of orbitals often changes a share by 10 to 60% of itself, and typically moves a centre by 0.1 eV, or by 0.3 for an early metal's d and 0.7 for a metal's p."}, "notes": ["Our DFT code projects the states on free atoms' orbitals, made orthogonal by Löwdin's method, and our own script averages over energy, so counts and shares are approximate.", "A shell's centre is the mean energy of the middle 80% of its filled states, over all its element's atoms, and its marks are the means around their 10% and 90% points. Its count includes its share of the bonds, so a formally empty shell has one too.", "Energies are from the Fermi level, and states are counted down to −12 eV, or −17 for Sc 3d and Al 3p. A shell may have gaps between its marks, so its centre is a mean and needn't be a level. Weight in a distant band can pull a mark far out, and the centre too.", "Densities of states are of both spins, and are converged to about 5%, except beside narrow peaks and in dips. Those at the Fermi level are averaged over about 0.1 eV, so beside a steep edge they take in its tail.", "The rest of the states lies in shells that aren't named, such as most elements' outer s, or in no orbital, as between the atoms. Most metals' empty p shells aren't projected on, so their neighbours' counts and shares take in part of that weight.", "The d shell of Sc is wide enough to take in part of the neighbours' states, so its weight in the filled states and at the Fermi level can be too high."], "values": {"filled_shells": {"Sc 3d": {"electrons_per_atom": 1.8, "centre_eV": -2.14, "lower_mark_eV": -4.7, "upper_mark_eV": -0.2}, "Pd 4d": {"electrons_per_atom": 9.3, "centre_eV": -3.97, "lower_mark_eV": -5.6, "upper_mark_eV": -2.5}, "Al 3p": {"electrons_per_atom": 2.2, "centre_eV": -4.15, "lower_mark_eV": -7.7, "upper_mark_eV": -0.8}}, "states_at_the_fermi_level_per_eV_per_atom": 0.42, "mean_states_per_eV_per_atom_in_ranges_from_the_fermi_level": {"−1.5 to 0 eV": 0.41, "−0.3 to 0 eV": 0.41, "0 to 0.3 eV": 0.41, "0 to 1.5 eV": 0.53}, "shares_at_the_fermi_level_percent": {"Sc 3d": 27, "Pd 4d": 25, "Al 3p": 20, "the rest": 28}, "states_at_the_fermi_level_per_eV_per_atom_of_its_element": {"Sc 3d": 0.69, "Pd 4d": 0.21, "Al 3p": 0.25}}, "structure": {"cell": {"a": 3.06, "c": 9.84}, "sites": [["Sc", "1a", 0, 0, 0], ["Pd", "1d", 0.5, 0.5, 0.5], ["Pd", "2h", 0.5, 0.5, 0.1968], ["Al", "2g", 0, 0, 0.3431]], "relaxed_in": "r²SCAN", "starting_structure": "a calculated one from the Alexandria database"}, "ground_state": {"method": "r²SCAN", "program": "our DFT code", "energy_above_hull_meV_per_atom": 50, "magnetic_order": "none"}, "notes_on_the_results": {"notes": ["Within 1.5 eV of the Fermi level the density of states, per eV and atom and averaged over about 0.1 eV, is highest (0.74) at +0.85 eV. Within 1.5 eV of the Fermi level it is lowest (0.31) at −0.40 eV."]}, "run_times": {"this_property": ["Our DFT code, r²SCAN single point with density of states (6 atoms, 576 k-points, 3,087-point k-mesh for the density of states): 27 s on 4 vCPUs (AMD EPYC)."]}}